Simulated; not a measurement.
{"formula": "Na2Mn(NH2)4", "space_group": "P2_1/c", "property": "electric field gradients and quadrupole couplings", "method": {"name": "r²SCAN", "program": "dft", "known_error": "In our tests on 74 crystals, none a known magnet or with a U, 83 quadrupole couplings lay typically 10% from the measured ones, but small ones can be far off, and in four salts with nearly degenerate d orbitals Fe's Mössbauer splittings were mostly 1.6 to 3 times too large."}, "notes": ["The gradients are for atoms at rest. Vzz is the tensor's principal value of largest size. A coupling is the size of eQVzz/h, for the isotope's tabulated quadrupole moment Q (Stone, IAEA, INDC(NDS)-0833, 2021). A site's number counts its element's sites in the structure's order.", "The gradients are those of the magnetic state, whose order, uneven filling of the orbitals or slight distortion can give a site a gradient or an asymmetry that the structure's symmetry forbids. Where it makes a site's atoms differ, the largest is given. An NQR line leaves out the hyperfine field of that order, which would split it.", "Our tests had no ²H, and no ¹⁴N in a molecule. Where water or a CH₃, NH₃ or NH₄ group turns, a measured coupling is an average, and can be far smaller.", "The remaining notes are on the crystal's structure and ground state.", "r²SCAN can choose the wrong magnetic order, or give one to a crystal that really has none."], "caution": "Some of these results are doubtful; see the notes after them.", "values": {"sites": {"Na1": {"Vzz_1e21_V_per_m2": -1.4, "asymmetry": 0.69, "Vzz_axis": "towards a neighbouring N", "isotope": "23Na", "quadrupole_coupling_size_MHz": 3.51, "highest_NQR_line_MHz": 1.89}, "Na2": {"Vzz_1e21_V_per_m2": -0.57, "asymmetry": 0.2, "Vzz_axis": "at 64° to the line to its nearest atom, an H", "isotope": "23Na", "quadrupole_coupling_size_MHz": 1.44, "highest_NQR_line_MHz": 0.724}, "Mn": {"Vzz_1e21_V_per_m2": -3.95, "asymmetry": 0.62, "isotope": "55Mn", "quadrupole_coupling_size_MHz": 31.6, "highest_NQR_line_MHz": 8.89}, "N1": {"Vzz_1e21_V_per_m2": -7.45, "asymmetry": 0.68, "isotope": "14N", "quadrupole_coupling_size_MHz": 3.68, "highest_NQR_line_MHz": 3.39}, "N2": {"Vzz_1e21_V_per_m2": -6.17, "asymmetry": 0.93, "isotope": "14N", "quadrupole_coupling_size_MHz": 3.05, "highest_NQR_line_MHz": 2.99}, "N3": {"Vzz_1e21_V_per_m2": -6.68, "asymmetry": 0.76, "isotope": "14N", "quadrupole_coupling_size_MHz": 3.3, "highest_NQR_line_MHz": 3.1}, "N4": {"Vzz_1e21_V_per_m2": -6.5, "asymmetry": 0.87, "isotope": "14N", "quadrupole_coupling_size_MHz": 3.21, "highest_NQR_line_MHz": 3.11}, "H1": {"Vzz_1e21_V_per_m2": 3.75, "asymmetry": 0.13, "isotope": "2H", "quadrupole_coupling_size_MHz": 0.259, "highest_NQR_line_MHz": 0.203}, "H2": {"Vzz_1e21_V_per_m2": 3.73, "asymmetry": 0.1, "isotope": "2H", "quadrupole_coupling_size_MHz": 0.258, "highest_NQR_line_MHz": 0.199}, "H3": {"Vzz_1e21_V_per_m2": 3.85, "asymmetry": 0.11, "isotope": "2H", "quadrupole_coupling_size_MHz": 0.266, "highest_NQR_line_MHz": 0.207}, "H4": {"Vzz_1e21_V_per_m2": 3.71, "asymmetry": 0.1, "isotope": "2H", "quadrupole_coupling_size_MHz": 0.257, "highest_NQR_line_MHz": 0.199}, "H5": {"Vzz_1e21_V_per_m2": 3.76, "asymmetry": 0.11, "isotope": "2H", "quadrupole_coupling_size_MHz": 0.26, "highest_NQR_line_MHz": 0.202}, "H6": {"Vzz_1e21_V_per_m2": 3.79, "asymmetry": 0.1, "isotope": "2H", "quadrupole_coupling_size_MHz": 0.262, "highest_NQR_line_MHz": 0.203}, "H7": {"Vzz_1e21_V_per_m2": 3.74, "asymmetry": 0.1, "isotope": "2H", "quadrupole_coupling_size_MHz": 0.259, "highest_NQR_line_MHz": 0.201}, "H8": {"Vzz_1e21_V_per_m2": 3.65, "asymmetry": 0.13, "isotope": "2H", "quadrupole_coupling_size_MHz": 0.252, "highest_NQR_line_MHz": 0.197}}}, "structure": {"cell": {"a": 6.129, "b": 14.361, "c": 7.05, "beta": 115.91}, "sites": [["Na", "4e", 0.2183, 0.1488, 0.3626], ["Na", "4e", 0.2499, 0.5591, 0.0367], ["Mn", "4e", 0.261, 0.1165, 0.8386], ["N", "4e", 0.0065, 0.2126, 0.6437], ["N", "4e", 0.0695, 0.513, 0.2849], ["N", "4e", 0.4604, 0.16, 0.1532], ["N", "4e", 0.5048, 0.0861, 0.7021], ["H", "4e", -0.0025, 0.7483, 0.9827], ["H", "4e", 0.0525, 0.4967, 0.6544], ["H", "4e", 0.1654, 0.7191, 0.871], ["H", "4e", 0.1902, 0.5578, 0.3918], ["H", "4e", 0.3653, 0.6695, 0.3251], ["H", "4e", 0.3606, 0.6347, 0.7368], ["H", "4e", 0.417, 0.225, 0.1847], ["H", "4e", 0.4098, 0.5271, 0.7199]], "relaxed_in": "r²SCAN", "starting_structure": "a calculated one from the Materials Project"}, "ground_state": {"method": "r²SCAN", "program": "dft", "energy_above_hull_meV_per_atom": 8, "magnetic_order": "antiferromagnetic"}, "notes_on_the_results": {"notes": ["Where the asymmetry is near 1, Vzz's sign and axis say little.", "The remaining notes are on the crystal's structure and ground state.", "Without a U, the gap in r²SCAN of a compound with moments on an open d shell can be several times too narrow."]}, "run_times": {"this_property": ["r²SCAN single point with electric field gradients (60 atoms, 84 k-points, spin-polarised): 2.0 min on 16 vCPUs (AMD EPYC)."]}}